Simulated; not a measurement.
{"formula": "Zn3(PO4)2", "space_group": "C2/c", "property": "lattice thermal conductivity", "of": {"temperature_K": 300}, "method": {"name": "the phonons' Boltzmann equation with three-phonon, four-phonon and isotope scattering, and wave-like tunnelling between branches, on forces from r²SCAN", "program": "The DFT code, phono3py 4.13 and FourPhonon 1.3, with our own scripts for the force constants", "known_error": "In our test of r²SCAN near 300 K on 44 crystals that are bonded in three dimensions, it lay typically 13% above single crystals' measured values and 50% above polycrystals', and one in ten was off by a factor of 2."}, "notes": ["The conductivity is a mean over directions, for the perfect lattice as it is at 0 K, whether or not that survives to this temperature.", "The force constants were fitted to the forces in 70 randomly displaced supercells, with Born charges found by perturbation theory with r²SCAN.", "The strongest bonds set the cubic forces' share, which says little of a loosely held atom.", "The carriers' medians are weighted by the heat that each mode carries, and that of the free path needn't be the product of the other two. These medians follow whichever modes still carry the heat, so more scattering can raise them.", "Branches are counted from the lowest at each wavevector.", "The phonons' mesh has 210 wavevectors, and a listed mode's share of the heat is that of all its equivalent wavevectors together. The modes nearest Γ also stand for the longer waves that the mesh misses, so their shares, and those of the lowest frequencies, depend on the mesh. The four-phonon rates are sampled at random, so the lifetime and share of a mode that is scattered mostly that way can be far off.", "Tunnelling between branches is in the conductivity, and is left out of the shares of the heat and of the medians.", "The grains' walls are taken to scatter every phonon. The values by axis within one grain have the bulk crystal's tunnelling.", "An element's sites are numbered in the order in which the structure lists them.", "Wavevectors q are in the reciprocal axes of the conventional cell.", "The remaining notes are on the crystal's structure and ground state.", "The gap in r²SCAN is typically 20 to 30% too narrow, by our tests."], "structure": {"cell": {"a": 8.192, "b": 5.647, "c": 14.971, "beta": 105.07}, "sites": [["Zn", "4e", 0, 0.2479, 0.25], ["Zn", "8f", 0.2323, 0.4456, 0.9323], ["P", "8f", 0.1597, 0.4296, 0.6286], ["O", "8f", 0.0074, 0.4702, 0.3542], ["O", "8f", 0.1191, 0.1942, 0.5779], ["O", "8f", 0.209, 0.0813, 0.2789], ["O", "8f", 0.2173, 0.3931, 0.0629]], "relaxed_in": "r²SCAN", "starting_structure": "a measured one from the Crystallography Open Database"}, "values": {"conductivity_W_per_m_K": 2.3, "conductivity_by_axis_W_per_m_K": {"a": 2.6, "b": 2.6, "c": 1.8}, "principal_conductivities_W_per_m_K": [1.6, 2.6, 2.6], "isotopically_pure_conductivity_W_per_m_K": 2.3, "conductivity_in_100_nm_grains_W_per_m_K": 1.8, "conductivity_by_axis_within_one_100_nm_grain_W_per_m_K": {"a": 2.0, "b": 2.1, "c": 1.3}, "frequency_below_which_heat_is_carried_in_100_nm_grains_cm-1": {"50%": 53, "90%": 145}, "percent_of_heat_by_the_lowest_three_branches_in_100_nm_grains": 53, "lattice_thermal_diffusivity_mm2_per_s": 1.0, "isochoric_heat_capacity_MJ_per_m3_K": 2.18, "heat_carriers": {"median_free_path_nm": 19, "median_speed_km_per_s": 2.1, "median_lifetime_ps": 7.9, "percent_of_heat_capacity_that_carries_half_the_heat": 0.9}, "frequency_below_which_heat_is_carried_cm-1": {"50%": 48, "90%": 116}, "percent_of_heat_by_frequency_cm-1": {"0 to 20": 10, "20 to 40": 31, "40 to 60": 28, "60 to 80": 13, "80 to 100": 5, "100 to 120": 3, "120 to 140": 2, "140 to 160": 1, "160 to 180": 1, "180 to 200": 1, "over 200": 4}, "percent_of_heat_by_branch": {"1": 17, "2": 26, "3": 18, "4": 9, "5": 8, "6": 6, "7 to 78": 16}, "modes_that_carry_the_most_heat": [{"branch": 2, "at": "q = (1/5, 0, 0)", "equivalent_wavevectors": 2, "frequency_cm-1": 20, "speed_km_per_s": 2.6, "lifetime_ps": 62, "percent_of_heat": 4.5}, {"branch": 3, "at": "q = (0, 0, 1/3)", "equivalent_wavevectors": 2, "frequency_cm-1": 24, "speed_km_per_s": 3.0, "lifetime_ps": 43, "percent_of_heat": 4.1}, {"branch": 2, "at": "q = (0, 1/7, 0)", "equivalent_wavevectors": 2, "frequency_cm-1": 27, "speed_km_per_s": 3.1, "lifetime_ps": 33, "percent_of_heat": 3.9}, {"branch": 1, "at": "q = (0, 0, 1/3)", "equivalent_wavevectors": 2, "frequency_cm-1": 18, "speed_km_per_s": 2.3, "lifetime_ps": 54, "percent_of_heat": 3.0}, {"branch": 2, "at": "q = (1/5, 1/7, 0)", "equivalent_wavevectors": 4, "frequency_cm-1": 32, "speed_km_per_s": 2.6, "lifetime_ps": 23, "percent_of_heat": 3.0}, {"branch": 3, "at": "q = (1/5, 0, 0)", "equivalent_wavevectors": 2, "frequency_cm-1": 39, "speed_km_per_s": 4.2, "lifetime_ps": 13, "percent_of_heat": 2.5}, {"branch": 2, "at": "q = (0, 1/7, 1/3)", "equivalent_wavevectors": 4, "frequency_cm-1": 27, "speed_km_per_s": 2.5, "lifetime_ps": 18, "percent_of_heat": 2.3}, {"branch": 5, "at": "q = (0, 1/7, 1/3)", "equivalent_wavevectors": 4, "frequency_cm-1": 52, "speed_km_per_s": 3.8, "lifetime_ps": 7.1, "percent_of_heat": 2.0}], "heat_capacity_weighted_anharmonic_linewidth_percent_of_frequency": 2.9, "cubic_forces_at_classical_thermal_displacements_percent_of_harmonic": 15, "four_phonon_percent_of_heat_carrying_phonons_scattering": 25, "tunnelling_percent_of_conductivity": 14}, "ground_state": {"method": "r²SCAN", "program": "dft", "energy_above_hull_meV_per_atom": 0, "magnetic_order": "none"}, "notes_on_the_results": {"notes": ["The direction of the lowest principal value lies 12° from the normal to a and b.", "The conductivity would be 33% higher without four-phonon scattering, and 1% lower in the relaxation-time approximation.", "Our own correction for the longest sound waves, which phono3py's mesh samples poorly, gives 14% of the conductivity.", "Tunnelling isn't calculated again for the mean values without four-phonon scattering, with one isotope of each element and in grains, but is held at 0.31 W/(m K).", "By the fitted force constants, the lowest optical mode at Γ is 39 cm⁻¹, moving the atoms mostly along a, with 58% of its kinetic energy on Zn (38% on Zn2 and 20% on Zn1), 29% on O (12% on O3) and 12% on P; and the lowest mode of the waves that double the cell, at q = (0, 0, 1/2), is 26 cm⁻¹, moving the atoms mostly along a, with 55% of its kinetic energy on Zn (35% on Zn2 and 20% on Zn1), 31% on O and 15% on P. Under 40 cm⁻¹ the fit can be off by tens of cm⁻¹, and can hide a weak instability.", "A separate calculation of its harmonic spectrum, by frozen waves, found no imaginary mode at its own wavevectors."]}, "run_times": {"this_property": ["Drawing of randomly displaced supercells: 2 s on 4 vCPUs (AMD EPYC).", "r²SCAN single point, 64 runs: from 8 s (130 atoms, 2 k-points) to 58 s (130 atoms, 2×2×2 k-mesh) on 16 vCPUs, summing to 19 min.", "r²SCAN single point, 10 runs (78 atoms, 3 k-points): 16 to 20 s each on 4 vCPUs (AMD EPYC), summing to 3.0 min.", "r²SCAN DFPT permittivity and Born charges with their ground state (26 atoms, 32 k-points, further k-points of its own for the field's response): 22 s on 16 vCPUs (AMD EPYC).", "phono3py and FourPhonon, phonon Boltzmann transport with three-phonon scattering and randomly sampled four-phonon processes, after a fit of force constants to given forces (26 atoms, 210 three-phonon q-points): 7.8 min on 16 vCPUs (AMD EPYC).", "Together these used 7.4 vCPU-hours."]}}